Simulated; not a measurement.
{"material": "amorphous Al₈₀Y₂₀ oxide", "family": "silicate glasses and oxynitrides", "design": {"base": "Al", "second": "Y", "second_percent": 20, "third": null, "third_percent": 0, "fourth": null, "fourth_percent": 0, "nitrogen": 0}, "nominal_atomic_percent": {"Al": 32.0, "O": 60.0, "Y": 8.0}, "method": "One cell of this glass, which learned potentials quenched from the melt and DFT then relaxed. One cell's values scatter about the glass's. Springs kept the hot anions from pairing. So fast a quench leaves more disorder than a real glass has, and the composition may really crystallise or unmix. VASP then calculated the cells in r²SCAN+rVV10 at one k-point, without spin. A cell counts as relaxed if no force is over 0.15 eV/Å. A learned potential proposes how the ions follow a strain or a field, and directions in which it slides are pinned. That can leave one cell's modulus a fifth too high. The moduli are Voigt's averages, an upper bound. Neighbours are counted within 1.32 times the cation's usual distance to its three nearest anions, and their means are over the cations. The mean bond length averages each kind of bond's median. The formation energy is from the elements' crystals and molecules, whose runs had their own cutoff and k-meshes, with no correction. The electrons' responses are plain r²SCAN's. The spectrum is of independent electrons on a finer mesh, with the empty bands raised by HSE06's shift. Tauc's line is fitted where α is 30,000 to 200,000 per cm, and no gap is given where it ends well below the cells' lowest transitions. The index is at 633 nm, from ε∞ in a finite field, with that spectrum's dispersion.", "check_against_measurements": {"summary": "Against measurements on dense films and bulk glasses of oxides and oxynitrides, this method's mean error, and its root-mean-square error in a change, were: density 1% low and 5% (45 cases); Young's modulus 18% low and 21% (29 cases); index 1% high and 3% (34 cases); dielectric constant κ 3% low and 37% (76 cases); Tauc gap 13% low and 23% (31 cases, and 1 with no value). Over amorphous materials of all sorts, they were 1% high and 2% for 50 bond lengths, and 1% high and 13% for 53 coordination numbers. No formation energy or thermal conductivity was compared.", "properties": {"density": {"bar": "met", "least_change_taken_as_resolved": "12%"}, "Young's modulus": {"bar": "missed, with an error in a change of 21% (23% among films), against a bar of 11% and 64% for predicting no change", "least_change_taken_as_resolved": "26%"}, "refractive index": {"bar": "missed, with an error in a change of 4.1% among films, against a bar of 3.5% and 19% for predicting no change", "least_change_taken_as_resolved": "7%"}, "dielectric constant κ": {"bar": "missed, with an error in a change of 37% (45% among films), against a bar of 15% and 90% for predicting no change", "least_change_taken_as_resolved": "57%"}, "Tauc gap": {"bar": "missed, with an error in a change of 23%, against a bar of 9% and 39% for predicting no change", "least_change_taken_as_resolved": "26%"}, "mean bond length": {"bar": "missed, with an error in a change of 2.7% among films, against a bar of 2% and 22% for predicting no change", "least_change_taken_as_resolved": "4%"}, "mean coordination number": {"bar": "missed, with an error in a change of 13% (15% among films), against a bar of 10% and 69% for predicting no change", "least_change_taken_as_resolved": "17%"}}}, "atoms_in_the_cell": {"Al": 32, "O": 60, "Y": 8}, "density_g_per_cm3": 3.67, "youngs_modulus_gpa": 150.104, "mean_coordination": 5.025, "mean_bond_length_angstrom": 1.966, "formation_energy_ev_per_atom": -3.369, "bulk_modulus_gpa": 116.892, "shear_modulus_gpa": 58.362, "failures": [], "structure_from_the_learned_potential": {"cubic_cell_side_angstrom": 10.473, "positions_angstrom": {"Al": [[4.184, 8.213, 7.145], [9.916, 3.44, 10.2], [1.122, 4.266, 2.064], [3.643, 7.825, 4.05], [7.107, 4.753, 8.85], [9.363, 0.513, 1.529], [9.896, 9.723, 9.504], [1.201, 5.672, 9.228], [10.182, 7.839, 7.674], [9.915, 4.036, 4.162], [8.628, 0.102, 6.993], [3.057, 6.516, 1.209], [4.228, 1.718, 4.52], [8.079, 1.818, 9.337], [6.215, 6.626, 0.714], [6.341, 10.389, 2.825], [9.132, 1.059, 3.962], [4.49, 4.023, 1.939], [4.744, 9.47, 10.359], [0.418, 3.169, 7.226], [7.595, 7.511, 3.34], [3.951, 4.283, 9.558], [6.287, 8.459, 5.52], [5.212, 1.709, 0.503], [7.901, 3.249, 6.252], [8.215, 6.124, 6.007], [3.069, 4.688, 4.248], [2.149, 8.824, 9.01], [6.762, 2.778, 3.528], [1.634, 1.572, 3.051], [1.788, 6.091, 6.481], [3.096, 2.692, 6.878]], "O": [[6.37, 1.786, 9.668], [8.026, 0.43, 2.687], [1.576, 5.394, 4.859], [8.346, 0.051, 8.925], [5.103, 9.209, 8.489], [3.204, 8.514, 10.392], [2.746, 4.976, 2.314], [6.056, 3.063, 1.934], [1.161, 7.368, 8.726], [9.666, 3.306, 5.961], [8.266, 3.602, 9.406], [10.184, 5.115, 2.603], [9.507, 0.385, 5.47], [1.547, 1.94, 6.626], [5.404, 0.128, 1.367], [0.68, 7.49, 6.191], [9.316, 5.543, 4.869], [7.235, 6.189, 9.79], [1.25, 7.115, 1.464], [9.128, 1.795, 0.381], [1.051, 4.875, 7.604], [9.864, 9.512, 0.837], [2.669, 0.909, 4.312], [9.225, 8.003, 3.06], [9.315, 8.041, 9.374], [6.03, 8.285, 0.215], [1.022, 3.166, 3.521], [1.181, 10.13, 9.672], [0.926, 3.189, 0.745], [4.128, 0.667, 9.801], [6.568, 3.593, 5.097], [6.505, 8.891, 3.693], [7.043, 6.871, 4.917], [4.013, 3.101, 0.475], [4.006, 3.255, 3.551], [8.626, 7.318, 7.121], [5.83, 7.357, 7.01], [4.813, 5.614, 1.054], [3.685, 7.857, 2.295], [2.736, 9.298, 7.428], [8.592, 2.744, 3.724], [0.083, 2.522, 8.802], [2.339, 0.919, 1.605], [0.055, 0.725, 2.921], [3.113, 3.094, 8.555], [7.739, 1.802, 7.286], [7.526, 4.839, 7.075], [5.832, 1.218, 3.926], [7.088, 9.703, 6.587], [3.355, 6.625, 7.073], [4.374, 1.622, 6.3], [10.254, 5.236, 10.134], [4.15, 6.13, 4.396], [1.974, 8.624, 4.078], [3.448, 4.082, 5.928], [10.19, 9.651, 7.549], [2.744, 5.518, 10.065], [4.49, 8.729, 5.382], [5.373, 4.579, 8.576], [7.407, 6.519, 1.951]], "Y": [[1.397, 10.099, 5.866], [5.578, 0.764, 7.872], [1.876, 9.228, 1.732], [2.087, 1.694, 10.015], [9.482, 6.974, 0.908], [0.37, 6.985, 3.949], [5.205, 5.349, 6.276], [7.143, 8.155, 8.645]]}}, "structure_relaxed_by_dft": {"cubic_cell_side_angstrom": 10.467, "positions_angstrom": {"Al": [[4.181, 8.204, 7.146], [9.904, 3.434, 10.2], [1.123, 4.275, 2.048], [3.648, 7.825, 4.049], [7.103, 4.749, 8.841], [9.361, 0.509, 1.534], [9.891, 9.714, 9.508], [1.2, 5.665, 9.219], [10.175, 7.837, 7.669], [9.918, 4.044, 4.155], [8.625, 0.106, 6.993], [3.064, 6.527, 1.19], [4.227, 1.724, 4.512], [8.072, 1.816, 9.333], [6.216, 6.624, 0.714], [6.337, 10.387, 2.828], [9.128, 1.062, 3.966], [4.488, 4.027, 1.931], [4.735, 9.457, 10.361], [0.414, 3.166, 7.22], [7.585, 7.501, 3.346], [3.947, 4.274, 9.546], [6.287, 8.455, 5.524], [5.197, 1.702, 0.499], [7.902, 3.251, 6.243], [8.209, 6.122, 6.007], [3.06, 4.686, 4.235], [2.15, 8.805, 9.011], [6.762, 2.79, 3.522], [1.638, 1.579, 3.043], [1.788, 6.081, 6.472], [3.093, 2.689, 6.871]], "O": [[6.363, 1.77, 9.667], [8.022, 0.433, 2.688], [1.564, 5.385, 4.851], [8.347, 0.051, 8.918], [5.096, 9.196, 8.493], [3.205, 8.475, 10.389], [2.749, 4.98, 2.305], [6.052, 3.069, 1.93], [1.155, 7.36, 8.722], [9.668, 3.31, 5.948], [8.246, 3.601, 9.429], [10.176, 5.118, 2.59], [9.507, 0.38, 5.471], [1.544, 1.93, 6.631], [5.394, 0.125, 1.372], [0.683, 7.482, 6.191], [9.304, 5.546, 4.862], [7.227, 6.19, 9.779], [1.252, 7.107, 1.461], [9.124, 1.786, 0.384], [1.053, 4.867, 7.597], [9.86, 9.5, 0.846], [2.67, 0.912, 4.305], [9.212, 8.009, 3.066], [9.313, 8.032, 9.371], [6.033, 8.285, 0.223], [1.028, 3.174, 3.51], [1.183, 10.11, 9.676], [0.93, 3.186, 0.736], [4.113, 0.655, 9.799], [6.568, 3.597, 5.094], [6.505, 8.891, 3.701], [7.03, 6.863, 4.918], [4.014, 3.1, 0.47], [3.997, 3.254, 3.54], [8.616, 7.332, 7.104], [5.83, 7.352, 7.01], [4.811, 5.618, 1.046], [3.689, 7.858, 2.295], [2.734, 9.288, 7.43], [8.591, 2.748, 3.718], [0.059, 2.517, 8.79], [2.344, 0.916, 1.599], [0.057, 0.735, 2.922], [3.105, 3.086, 8.549], [7.749, 1.81, 7.289], [7.536, 4.835, 7.076], [5.833, 1.229, 3.922], [7.081, 9.706, 6.585], [3.354, 6.617, 7.067], [4.372, 1.622, 6.293], [10.25, 5.226, 10.127], [4.141, 6.128, 4.387], [1.978, 8.622, 4.076], [3.438, 4.076, 5.915], [10.188, 9.649, 7.553], [2.745, 5.515, 10.047], [4.49, 8.723, 5.384], [5.371, 4.561, 8.561], [7.4, 6.507, 1.957]], "Y": [[1.392, 10.1, 5.866], [5.569, 0.759, 7.868], [1.872, 9.221, 1.75], [2.078, 1.683, 10.001], [9.476, 6.958, 0.913], [0.367, 6.991, 3.946], [5.202, 5.346, 6.262], [7.145, 8.162, 8.646]]}}, "run_times": ["melt and quench on the learned potential PET-MAD-S 1.6, 4 runs (100 atoms): 3,177 to 3,321 s each on 4 vCPUs (Intel Xeon).", "r²SCAN+rVV10 relaxation in VASP, 6 runs (100 atoms): 208 to 643 s each on 16 vCPUs (AMD EPYC, Intel Xeon).", "r²SCAN response to a field in VASP, 4 runs (100 atoms): 685 to 1,475 s each on 16 vCPUs (AMD EPYC, Intel Xeon).", "r²SCAN+rVV10 force constants in VASP, 4 runs (100 atoms): 391 to 611 s each on 16 vCPUs (AMD EPYC, Intel Xeon).", "r²SCAN+rVV10 elastic constants in VASP, 6 runs (100 atoms): 559 to 1,022 s each on 16 vCPUs (AMD EPYC, Intel Xeon).", "HSE06 levels in VASP, 4 runs (100 atoms): 124 to 219 s each on 16 vCPUs (AMD EPYC).", "r²SCAN optical spectrum in VASP, 4 runs (100 atoms): 407 to 568 s each on 16 vCPUs (AMD EPYC, Intel Xeon).", "melt and quench on the learned potential PET-MAD-S 1.6 (with VASP's single points, to correct its pressure), 2 runs (100 atoms): 5,497 to 6,257 s each on 4 vCPUs (AMD EPYC)."]}